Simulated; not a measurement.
{"material": "Au(001) on WSi₂(110) (molybdenum disilicide structure)", "family": "metal films on silicides and a germanide", "design": {"metal": "Au(001)", "substrate": "WSi2(110)"}, "interface": "Au(001) on WSi₂(110) (molybdenum disilicide structure)", "metal_structure": "fcc", "model": "A clean film on a clean face, at 0 K. It is strained to a common cell with at least six of its atoms to a layer, and never to a smaller one or a multiple of that, even where the two lattices match, so it usually meets the face at many different sites. The work of adhesion is the work to part them, or twice the metal's surface energy if that is less. The contact angle follows from it by the Young–Dupré equation.", "method": "r²SCAN+rVV10 with PAW at 450 eV, in the DFT code. The learned potential PET-MAD searched for the face's reconstruction and the film's placing, and DFT relaxed the lowest that it found, with the ceramic's lower half held and the film's outer layers rigid. There is no dipole correction. The metal's surface energy is for the film's own strain, by r²SCAN+rVV10, with its own PAW datasets and a smooth cutoff centred on 420 eV. The crystal was strained in the plane as the film is, and its planes' spacing was relaxed. A slab of eight such planes, with one cell in the plane and so no room to reconstruct, was relaxed, and counted from that crystal. With no strain that method gives 1.38 J/m², against 1.39 at 450 eV in the DFT code. Each material's crystal, the ceramic's surface energy and an insulator's band edges were calculated once beforehand, and aren't among this design's timed runs. The crystals and edges are from the DFT code, and a surface energy whose method isn't given above is from the DFT code.", "check_against_measurements": {"summary": "No measurement of wetting was found for these crystals, so the values are unchecked. On insulating oxides and halides, the same method's changes were 0.73 J/m² off, against 0.84 for predicting none.", "properties": {}}, "caution": "Some of these results are doubtful; see the notes after them.", "work_of_adhesion_J_per_m2": 2.64, "work_to_part_J_per_m2": 2.64, "work_to_part_before_sides_relax_J_per_m2": 2.83, "work_to_part_by_PET_MAD_J_per_m2": 2.21, "given_back_as_sides_relax_J_per_m2": {"film": 0.09, "ceramic": 0.1}, "contact_angle_degrees": 35, "metal_surface_energy_J_per_m2": 1.45, "ceramic_surface_energy_mean_of_both_faces_J_per_m2": 2.69, "first_layer_above_highest_ceramic_atom_angstrom": 2.1, "first_layer_to_nearest_ceramic_atom": {"Au–W": {"least_angstrom": 2.69, "mean_angstrom": 2.92, "film_atoms": 12, "film_atoms_near_the_least": 9, "near_means_within_angstrom": 0.35}, "Au–Si": {"least_angstrom": 2.41, "mean_angstrom": 2.58, "film_atoms": 12, "film_atoms_near_the_least": 10, "near_means_within_angstrom": 0.35}}, "in_the_top_angstrom_of_a_cell_of_the_bare_face": "2 Si and 1 W", "area_angstrom2": 106.0, "film_principal_strains": [0.0571, -0.0058], "angle_as_laid_between_film_shortest_in_plane_bond_and_face_shortest_repeat_degrees": 0.0, "k_mesh": [3, 2, 1], "crystals": ["WSi₂ is indexed in I4/mmm, with a = 3.205 Å, c = 7.796 Å, as DFT relaxed it. It started from the Crystallography Open Database's entry 1532195, which PET-MAD relaxed first."], "structure_relaxed_by_PET_MAD": {"cell_angstrom": [[9.018, 0.0, 0.0], [-2.327, 11.756, 0.0], [0.0, 0.0, 26.332]], "elements": ["W", "W", "W", "W", "W", "W", "Si", "Si", "Si", "Si", "Si", "Si", "Si", "Si", "Si", "Si", "Si", "Si", "W", "W", "W", "W", "W", "W", "Si", "Si", "Si", "Si", "Si", "Si", "Si", "Si", "Si", "Si", "Si", "Si", "W", "W", "W", "W", "W", "W", "Si", "Si", "Si", "Si", "Si", "Si", "Si", "Si", "Si", "Si", "Si", "Si", "W", "W", "W", "W", "W", "W", "Si", "Si", "Si", "Si", "Si", "Si", "Si", "Si", "Si", "Si", "Si", "Si", "Au", "Au", "Au", "Au", "Au", "Au", "Au", "Au", "Au", "Au", "Au", "Au", "Au", "Au", "Au", "Au", "Au", "Au", "Au", "Au", "Au", "Au", "Au", "Au", "Au", "Au", "Au", "Au", "Au", "Au", "Au", "Au", "Au", "Au", "Au", "Au", "Au", "Au", "Au", "Au", "Au", "Au", "Au", "Au", "Au", "Au", "Au", "Au"], "positions_angstrom": [[3.321, 9.796, 5.678], [3.37, 1.958, 5.678], [5.6, 5.877, 5.678], [-1.188, 9.796, 5.678], [7.879, 1.958, 5.678], [1.091, 5.877, 5.678], [5.602, 11.122, 5.501], [5.651, 3.285, 5.501], [-1.136, 7.204, 5.501], [1.094, 11.122, 5.501], [1.142, 3.285, 5.501], [3.372, 7.204, 5.501], [1.039, 8.469, 5.5], [1.088, 0.632, 5.5], [3.318, 4.55, 5.5], [5.548, 8.469, 5.5], [5.596, 0.632, 5.5], [7.826, 4.55, 5.5], [-0.049, 7.838, 7.82], [0.0, 0.0, 7.82], [2.23, 3.919, 7.82], [4.46, 7.838, 7.82], [4.509, 0.0, 7.82], [6.739, 3.919, 7.82], [2.208, 9.15, 7.82], [2.256, 1.312, 7.82], [4.486, 5.231, 7.82], [6.716, 9.15, 7.82], [6.765, 1.312, 7.82], [-0.023, 5.231, 7.82], [4.434, 10.444, 7.82], [4.483, 2.607, 7.82], [6.713, 6.526, 7.82], [-0.075, 10.444, 7.82], [-0.026, 2.607, 7.82], [2.204, 6.526, 7.82], [3.316, 9.797, 10.058], [3.366, 1.96, 10.064], [5.604, 5.876, 10.057], [-1.188, 9.795, 10.042], [7.882, 1.957, 10.061], [1.092, 5.877, 10.043], [5.576, 11.102, 10.067], [5.625, 3.257, 10.105], [-1.167, 7.182, 10.036], [1.066, 11.113, 10.085], [1.112, 3.274, 10.077], [3.354, 7.19, 10.087], [1.072, 8.488, 10.04], [1.121, 0.639, 10.078], [3.346, 4.568, 10.072], [5.567, 8.479, 10.087], [5.625, 0.656, 10.11], [7.857, 4.556, 10.086], [-0.048, 7.837, 12.189], [-2.321, 11.716, 12.266], [2.224, 3.948, 12.276], [4.461, 7.831, 12.322], [2.197, 11.743, 12.308], [6.728, 3.925, 12.305], [2.163, 9.113, 12.297], [2.237, 1.346, 12.332], [4.489, 5.219, 12.319], [6.739, 9.09, 12.288], [6.774, 1.291, 12.44], [-0.049, 5.25, 12.37], [4.441, 10.445, 12.319], [4.476, 2.624, 12.432], [6.765, 6.555, 12.291], [-0.047, 10.425, 12.373], [-0.001, 2.547, 12.323], [2.177, 6.578, 12.299], [9.487, 14.976, 14.827], [9.236, 12.09, 14.599], [9.036, 9.229, 14.7], [6.656, 18.217, 14.702], [6.482, 15.357, 14.57], [6.245, 12.447, 14.845], [6.067, 9.585, 14.611], [3.483, 17.914, 14.525], [3.503, 15.103, 14.886], [12.223, 12.343, 14.862], [12.2, 9.523, 14.514], [9.63, 17.851, 14.598], [11.043, 16.691, 16.8], [10.847, 13.7, 16.869], [10.66, 10.711, 16.714], [10.606, 7.833, 16.702], [8.021, 16.672, 16.736], [7.859, 13.728, 16.771], [7.691, 10.77, 16.751], [7.418, 7.853, 16.704], [5.056, 16.73, 16.715], [4.874, 13.736, 16.87], [4.655, 10.748, 16.798], [4.501, 7.841, 16.5], [9.444, 15.191, 18.782], [9.274, 12.252, 18.782], [9.104, 9.313, 18.782], [6.607, 18.13, 18.782], [6.438, 15.191, 18.782], [6.268, 12.252, 18.782], [6.099, 9.313, 18.782], [3.602, 18.13, 18.782], [3.432, 15.191, 18.782], [12.28, 12.252, 18.782], [12.11, 9.313, 18.782], [9.613, 18.13, 18.782], [11.032, 16.661, 20.832], [10.862, 13.722, 20.832], [10.692, 10.782, 20.832], [10.523, 7.844, 20.832], [8.026, 16.661, 20.832], [7.856, 13.722, 20.832], [7.686, 10.782, 20.832], [7.517, 7.844, 20.832], [5.02, 16.661, 20.832], [4.85, 13.722, 20.832], [4.68, 10.782, 20.832], [4.511, 7.844, 20.832]]}, "structure_relaxed_by_DFT": {"cell_angstrom": [[9.018, 0.0, 0.0], [-2.327, 11.756, 0.0], [0.0, 0.0, 26.332]], "elements": ["W", "W", "W", "W", "W", "W", "Si", "Si", "Si", "Si", "Si", "Si", "Si", "Si", "Si", "Si", "Si", "Si", "W", "W", "W", "W", "W", "W", "Si", "Si", "Si", "Si", "Si", "Si", "Si", "Si", "Si", "Si", "Si", "Si", "W", "W", "W", "W", "W", "W", "Si", "Si", "Si", "Si", "Si", "Si", "Si", "Si", "Si", "Si", "Si", "Si", "W", "W", "W", "W", "W", "W", "Si", "Si", "Si", "Si", "Si", "Si", "Si", "Si", "Si", "Si", "Si", "Si", "Au", "Au", "Au", "Au", "Au", "Au", "Au", "Au", "Au", "Au", "Au", "Au", "Au", "Au", "Au", "Au", "Au", "Au", "Au", "Au", "Au", "Au", "Au", "Au", "Au", "Au", "Au", "Au", "Au", "Au", "Au", "Au", "Au", "Au", "Au", "Au", "Au", "Au", "Au", "Au", "Au", "Au", "Au", "Au", "Au", "Au", "Au", "Au"], "positions_angstrom": [[3.321, 9.796, 5.678], [3.37, 1.958, 5.678], [5.6, 5.877, 5.678], [-1.188, 9.796, 5.678], [7.879, 1.958, 5.678], [1.091, 5.877, 5.678], [5.602, 11.122, 5.501], [5.651, 3.285, 5.501], [-1.136, 7.204, 5.501], [1.094, 11.122, 5.501], [1.142, 3.285, 5.501], [3.372, 7.204, 5.501], [1.039, 8.469, 5.5], [1.088, 0.632, 5.5], [3.318, 4.55, 5.5], [5.548, 8.469, 5.5], [5.596, 0.632, 5.5], [7.826, 4.55, 5.5], [-0.049, 7.838, 7.82], [0.0, 0.0, 7.82], [2.23, 3.919, 7.82], [4.46, 7.838, 7.82], [4.509, 0.0, 7.82], [6.739, 3.919, 7.82], [2.208, 9.15, 7.82], [2.256, 1.312, 7.82], [4.486, 5.231, 7.82], [6.716, 9.15, 7.82], [6.765, 1.312, 7.82], [-0.023, 5.231, 7.82], [4.434, 10.444, 7.82], [4.483, 2.607, 7.82], [6.713, 6.526, 7.82], [-0.075, 10.444, 7.82], [-0.026, 2.607, 7.82], [2.204, 6.526, 7.82], [3.313, 9.799, 10.074], [3.365, 1.967, 10.095], [5.605, 5.876, 10.074], [-1.194, 9.792, 10.054], [7.879, 1.955, 10.09], [1.094, 5.884, 10.058], [5.569, 11.104, 10.07], [5.628, 3.255, 10.135], [-1.169, 7.18, 10.044], [1.06, 11.119, 10.093], [1.103, 3.278, 10.098], [3.356, 7.188, 10.106], [1.069, 8.498, 10.046], [1.124, 0.641, 10.091], [3.345, 4.574, 10.077], [5.562, 8.487, 10.103], [5.619, 0.666, 10.141], [7.86, 4.556, 10.093], [-0.051, 7.842, 12.18], [-2.326, 11.704, 12.253], [2.216, 3.965, 12.272], [4.458, 7.834, 12.348], [2.178, 11.74, 12.32], [6.739, 3.938, 12.317], [2.152, 9.118, 12.316], [2.228, 1.372, 12.371], [4.491, 5.212, 12.317], [6.748, 9.082, 12.313], [6.768, 1.278, 12.553], [-0.045, 5.253, 12.381], [4.431, 10.463, 12.312], [4.473, 2.648, 12.529], [6.767, 6.56, 12.307], [-0.063, 10.439, 12.382], [-0.005, 2.517, 12.368], [2.158, 6.598, 12.324], [9.5, 14.978, 14.793], [9.276, 12.112, 14.59], [9.005, 9.263, 14.649], [6.695, 18.209, 14.652], [6.469, 15.359, 14.556], [6.273, 12.46, 14.812], [6.114, 9.538, 14.598], [3.466, 17.984, 14.504], [3.421, 15.144, 14.84], [12.356, 12.328, 14.795], [12.23, 9.472, 14.485], [9.604, 17.909, 14.575], [11.027, 16.694, 16.73], [10.861, 13.659, 16.777], [10.689, 10.722, 16.605], [10.603, 7.86, 16.62], [8.03, 16.661, 16.655], [7.868, 13.734, 16.7], [7.697, 10.787, 16.678], [7.428, 7.828, 16.62], [5.048, 16.725, 16.613], [4.873, 13.768, 16.784], [4.677, 10.744, 16.727], [4.501, 7.844, 16.462], [9.445, 15.188, 18.64], [9.275, 12.248, 18.64], [9.105, 9.31, 18.64], [6.608, 18.127, 18.64], [6.439, 15.188, 18.64], [6.269, 12.248, 18.64], [6.1, 9.31, 18.64], [3.602, 18.127, 18.64], [3.433, 15.188, 18.64], [12.281, 12.248, 18.64], [12.111, 9.31, 18.64], [9.614, 18.127, 18.64], [11.032, 16.657, 20.69], [10.863, 13.718, 20.69], [10.693, 10.779, 20.69], [10.524, 7.84, 20.69], [8.026, 16.657, 20.69], [7.857, 13.718, 20.69], [7.687, 10.779, 20.69], [7.518, 7.84, 20.69], [5.021, 16.657, 20.69], [4.851, 13.718, 20.69], [4.681, 10.779, 20.69], [4.512, 7.84, 20.69]]}, "notes_on_the_results": {"warnings": ["To fit the cell, the film's area is enlarged by over 5%. The metal's surface energy is that strained film's. The comparison with measurements used unstrained ones, so it doesn't test this one.", "The work to part, the contact angle and any cap on the work of adhesion are the strained film's too. A thick film or a drop would shed the strain, and its values would need a less strained cell."]}, "run_times": ["search of a film's placings with PET-MAD (120 atoms): 56 s on 16 vCPUs (Intel Xeon).", "r²SCAN+rVV10 relaxation of a slab, 5 runs (48 to 120 atoms): 69 to 531 s each on 16 vCPUs (AMD EPYC, Intel Xeon).", "r²SCAN+rVV10 relaxation of a metal's crystal and slab, 2 runs (8 atoms): 34 to 56 s each on 16 vCPUs (AMD EPYC, Intel Xeon)."]}